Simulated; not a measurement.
{"formula": "InSbO4", "space_group": "P2_1/c", "property": "point defect", "of": {"defect": "N on O's site", "site": ["O", "4e", 0.3631, 0.7141, 0.6737]}, "method": {"name": "r²SCAN supercell at one k-point, searched from several starting structures in PBEsol, corrected for its size, and set against HSE06's band edges", "program": "VASP 6.6.1, with our DFT code for the band edges and the permittivity, and pydefect 0.10.1 for the correction", "known_error": "Twenty-four acceptors' levels were 0.26 eV from measured ones on average, and mostly too deep; formation energies were 0.5 eV off for Schottky and Frenkel pairs, nearly all in halides, and a like calculation of neutral oxygen vacancies was 0.8 eV off."}, "notes": ["Charges from +1 to −1 were calculated, in a supercell of 72 atoms whose images lie 9.6 Å apart. There, at one mean-value k-point, away from Γ, VASP relaxed nine defect structures with PBEsol, and then, with r²SCAN, the best at each charge that the defect held. A relaxation stops, often at its first step in the second functional, once it is predicted to gain under 4 meV more in the first or 8 meV in the second, and that gain is counted. One that runs out of steps may have up to 50 meV left. The size correction (after Kumagai and Oba) uses a static permittivity of 9.8 to 13.0 by axis. Of two sites it is on the one that is lowest at a charge of −1, by 0.36 eV in PBEsol. Its other charges were started only there, and on another site its levels may differ.", "N₂ and O₂ are taken as no richer than at 1000 K and 1 bar, and all else is at 0 K.", "The remaining notes are on the crystal's structure and ground state.", "The gap of an oxide of Zn, Cd, In or tetravalent Sn in r²SCAN is often half the real one."], "caution": "Some of these results are doubtful; see the notes after them.", "values": {"host_band_gap_eV": 2.74, "stable_charges": [0, -1], "further_charges_may_be_stable": true, "transition_levels": [{"charges": "0/-1", "above_valence_band_eV": 2.31, "below_conduction_band_eV": 0.42}], "formation_energy_with_fermi_level_at_valence_band_top_eV": {"0": 3.27, "-1": 5.58}, "formation_energy_with_fermi_level_in_mid_gap_eV": 3.27, "growth_for_these_energies": {"favours_the_defect": "most", "chemical_potentials_from_elements_at_0_K_eV": {"N": -1.03, "O": -2.2}, "in_equilibrium_with": ["N₂ gas at 1000 K and 1 bar", "solid In₂O₃ from the Materials Project", "solid Sb₂O₃ from the Materials Project"]}, "unpaired_electrons": {"0": 1, "-1": 0}, "capture_of_a_carrier": {"charge_before": -1, "captures": "hole", "zero_phonon_line_eV": 2.32, "relaxation_energy_eV": 0.97, "mean_phonon_energy_meV": 49, "huang_rhys_factor": 19.7, "classical_barrier_to_nonradiative_capture_eV": 0.47, "emission_peak_if_radiative_eV": 1.35, "emission_width_at_300_K_eV": 0.6}}, "structure": {"cell": {"a": 5.754, "b": 4.802, "c": 5.691, "beta": 111.22}, "sites": [["In", "2a", 0, 0, 0], ["Sb", "2d", 0.5, 0, 0.5], ["O", "4e", 0.1712, 0.1714, 0.3686], ["O", "4e", 0.3631, 0.7141, 0.6737]], "relaxed_in": "r²SCAN", "starting_structure": "a calculated one from the Alexandria database"}, "ground_state": {"method": "r²SCAN", "program": "our DFT code", "energy_above_hull_meV_per_atom": 0, "magnetic_order": "none"}, "notes_on_the_results": {"notes": ["Aligned by the mean electrostatic potential, HSE06's valence-band top lies 0.88 eV below r²SCAN's, and its conduction-band bottom 0.23 eV above r²SCAN's, whose gap is 1.62 eV with the supercell's settings. These values leave out spin–orbit coupling, which hardly changes the ground state's gap. Unless it is said below, a deep level stays put while those edges move, so its depth changes by that edge's shift.", "At a charge of −1, it has 2 Sb at 1.97 Å and 1 In at 2.14 Å, where O had 2 Sb at 2.01 Å and 1 In at 2.21 Å. At a charge of 0, with one unpaired electron and 79% of the atoms' spin on one N, it has 2 Sb at 2.05 to 2.07 Å and 1 In at 2.22 Å, where O had 2 Sb at 2.01 Å and 1 In at 2.21 Å. At a charge of +1, it has 2 Sb at 2.06 to 2.09 Å and 1 In at 2.23 Å, where O had 2 Sb at 2.01 Å and 1 In at 2.21 Å.", "At a charge of −1 the defect can capture a hole from the valence-band top, which frees 2.32 eV. The atoms then move, by 2.3 amu^½ Å in mass-weighted distance, and give 0.97 eV to phonons, so the emission peaks at 1.35 eV. Of that relaxation, 0.31 eV is the correction for the cell's size, mostly for the ions' polarisation beyond it. The motion and its forces are only those within the cell. By the forces that set off that motion, the phonons' mean energy is 49 meV, and so the Huang–Rhys factor is 20. That makes the band 0.51 eV wide at half its height in the cold, and 0.60 eV at 300 K. The two states' parabolas cross 0.47 eV up, which is the classical barrier to capture without light. Any error in HSE06's gap passes into these energies. Stiff modes rule the phonons' mean energy, so the Huang–Rhys factor is a lower bound. The hole is taken from its band's edge, though by this method it first traps itself in this crystal, by 0.34 eV, which would lower the zero-phonon line by as much. In our tests in GaN, this method's emission peaks were 0.15 to 0.9 eV too low.", "At a charge of +1, but for the move of the valence-band top to HSE06's, holes are bound hardly more deeply than in the perfect crystal, if at all, and may lie on the host. So that charge isn't counted. Whether a charge more positive than 0 is stable isn't known, since that turns on an energy that this method can't give.", "These numbers aren't settled, and are only for information. With the Fermi level at the valence-band top, the formation energy came out at 3.12 eV at a charge of +1. Counted from the valence-band top, the runs put the level (+1/0) at 0.14 eV.", "Only the nearest neighbours are listed, so longer bonds may be left out. HSE06 often makes so wide a gap too narrow, by a few tenths of an eV or, in the widest, by over 2 eV, so levels may lie further from one edge or both than is given, and one just inside the true gap may be missed. The edges' error also passes into the formation energies of charged states, and of those with a shallow or localised carrier."]}, "run_times": {"this_property": ["Our DFT code, r²SCAN single point (12 atoms, 64 k-points): 11 s on 4 vCPUs (AMD EPYC).", "Our DFT code, HSE06 single point (12 atoms, 64 k-points): 28 s on 16 vCPUs (AMD EPYC).", "Our DFT code, r²SCAN single point with band energies (12 atoms, 126 k-points, bands at 4 k-points): 13 s on 4 vCPUs (AMD EPYC).", "Our DFT code, r²SCAN DFPT Γ-point phonons, permittivity and Born charges with their ground state (12 atoms, 96 k-points, further k-points of its own for the field's response): 83 s on 16 vCPUs (AMD EPYC).", "pydefect, finite-size charge corrections, 10 runs: 2 to 3 s each on 4 vCPUs (AMD EPYC), summing to 22 s.", "Its runs, timed or not, include those on the perfect crystal, and any on an element, but not those behind its hull of competing phases."]}}